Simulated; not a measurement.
{"formula": "PuZrH4", "space_group": "P4/mmm", "property": "band gap", "method": {"name": "HSE06, without phonons or spin–orbit coupling", "program": "dft", "known_error": "In our tests HSE06 closed several narrow gaps, of up to 0.3 eV, and an optical one of 0.75 eV. A zero can also be false where the real crystal has a lower symmetry."}, "notes": ["The run keeps the crystal's symmetry, so it could miss a gap that needs orbitals or charges to order.", "The remaining notes are on the crystal's structure and ground state.", "A partly filled 5f shell has several states in r²SCAN, and a calculation can end in one that is up to 0.1 eV per atom above the lowest, with another gap and another ranking of the magnetic orders. In our tests, r²SCAN's volumes for metals with moments on plutonium ran from 6% too small to 10% too large.", "The ground state's moments on plutonium are the spins alone, without the orbital moments that spin–orbit coupling brings. The real moments on plutonium, and their order, may be quite different, and in many such metals they vanish.", "DFT can miss strong correlation in the 5f bands of plutonium, so the real states at the Fermi level may be quite different.", "r²SCAN can give a metal moments that are too large, or that the real one lacks, and can choose the wrong order."], "caution": "The crystal's structure or ground state is in some doubt; see the notes after the results.", "values": {"band_gap_eV": 0.0}, "structure": {"cell": {"a": 3.461, "c": 5.364}, "sites": [["Pu", "1a", 0, 0, 0], ["Zr", "1d", 0.5, 0.5, 0.5], ["H", "4i", 0, 0.5, 0.2824]], "relaxed_in": "r²SCAN", "starting_structure": "a calculated one from the Alexandria database"}, "ground_state": {"method": "r²SCAN", "program": "dft", "energy_above_hull_meV_per_atom": 39, "band_gap_eV": 0.0, "band_gap_with_spin_orbit_eV": 0.0, "magnetic_order": "antiferromagnetic"}, "notes_on_the_results": {"notes": ["The remaining notes are on the crystal's structure and ground state.", "In its magnetic order, a distortion strains the crystal by up to 0.6% and shifts atoms by up to 0.02 Å, which is averaged out in the structure that is given."]}, "run_times": {"this_property": ["HSE06 single point with band energies, 2 runs (12 atoms, 108 k-points, bands at 15 k-points, spin-polarised): 5.2 to 9.2 min each on 16 vCPUs (Intel Xeon).", "PBEsol+U single point, 3 runs (12 atoms, 45 k-points, spin-polarised): 5 to 43 s each on 4 vCPUs (Intel Xeon), summing to 54 s.", "PBEsol+U search for the lowest filling of the orbitals (12 atoms, 45 k-points, spin-polarised, light settings): 24 s on 4 vCPUs (Intel Xeon).", "Together these used 3.9 vCPU-hours."]}}